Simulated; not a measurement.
{"material": "amorphous SiO₂/largely crystalline HfO₂ with an oxide layer of 50% Al and 50% Lu", "family": "dipole layers between amorphous silica and largely crystalline hafnia", "design": {"dopant": "Al", "codopant": "Lu", "share": 50}, "added_cations_1e14_per_cm2": {"Al": 3.63, "Lu": 3.63}, "method": "Learned potentials made this structure. NEP89 quenched the two films, and PET-MAD relaxed them, and then, with every mass set to 25 u, melted the middle of the stack at 5000 K, held it at 3200 K for 4.5 ps, cooled it to 1400 K in 9 ps and then to 100 K, and relaxed it. r²SCAN at 500 eV (PAW, Γ point, dipole correction) then relaxed it for up to 12 steps, towards 0.12 eV/Å. Atoms tagged 0 stayed where the potentials put them, and those tagged 2 moved as one body. The undoped stacks' and crystalline oxides' values were calculated beforehand in the DFT code, with the same PAW files. A threshold shift is the vacuum step of a blank, which is the same stack with a layer of HfO₂, less this stack's.", "check_against_measurements": "This method missed its check: for six elements, differences between mean shifts were 0.32 V off, where 0.25 was allowed and predicting no change gives 0.44. That supports a large change's direction, and not its size. The other quantities are unchecked. Measured with Al alone, in other stacks: +40 mV for each 10¹⁴/cm² (Suarez-Segovia et al., IEEE Electron Device Letters), and +0.12 V for 0.56 nm of its oxide (Zheng et al., IEEE Transactions on Electron Devices, 2022). No measured shift was compared for Lu.", "limits": "There is no silicon channel, gate metal or fixed charge, and the layer was put at the interface by hand. The potentials have no explicit long-range electrostatics. PET-MAD's energies favour large dipoles more than r²SCAN's do, so it probably exaggerates differences between layers. The slab's free faces can set its gap. The melt's height is fixed by an assumed volume for each oxide, which the added thickness mostly repeats.", "note": "This is one small glass. Its step scatters from glass to glass by 0.6 to 1.2 V, depending on the layer, so only the mean of many is a prediction. A state's shares are as the DFT code divides it among the atoms, and another division would give other shares.", "zero_of_the_shifts": "The blank only adds HfO₂ to HfO₂, which should shift nothing, yet its vacuum step lies 0.26 ± 0.05 V from that of the stack with no layer, for an unknown cause. So the zero of these shifts is unsure by about that much, and those from the blank were mostly more negative than the measured ones. This layer's mean shift is negative from the blank and positive from the stack with no layer, so the calculation doesn't show which way it moves a threshold.", "threshold_shift_of_all_cells_V": {"mean": -0.135, "standard_error": 0.084, "cells": 128, "mean_from_the_stack_with_no_layer": 0.13}, "r2SCAN": {"vacuum_step_hafnia_less_silica_eV": -2.607, "slab_gap_eV": 3.799, "highest_filled_state_shares": {"O": 0.95, "Si": 0.0, "Hf": 0.03, "Al": 0.01, "Lu": 0.0}, "lowest_empty_state_shares": {"O": 0.39, "Si": 0.0, "Hf": 0.61, "Al": 0.0, "Lu": 0.0}, "threshold_shift_V": 0.749, "largest_force_left_eV_per_angstrom": 0.121, "dopants": {"Al": {"effective_coordination_number": 4.42, "oxygen_bond_angstrom": 1.808, "share_of_its_oxygens_on_Si": 0.12, "share_of_its_oxygens_on_Hf": 0.88}, "Lu": {"effective_coordination_number": 5.31, "oxygen_bond_angstrom": 2.205, "share_of_its_oxygens_on_Si": 0.26, "share_of_its_oxygens_on_Hf": 0.74}}, "Si_O_Si_bridges": 44, "oxygens_on_one_Si": 8, "O_O_bonds": 0}, "structure_from_the_learned_potentials": {"cell_angstrom": [10.5, 10.5, 29.0], "elements": "O O Si O Si O O O O O Si Si O O O O O O O Si O O Si O O O O O Si O O O O Si O Si O Si O O Si O O O Si O O O Si O Si Si Si Si Si O O O O O O O O O Si Si Si Si O Si O Si Hf O O O Hf Hf O O O O O O Hf Hf O O O O O O O O O O O O O O O Hf Hf O O Hf Hf O O Hf Hf O O O Hf O O Hf Hf Hf O Hf O O O O O Hf O O Hf Hf O Hf O O O O Hf Hf O O Hf Hf Al Al Lu Al Lu O O O O Lu O O O O O Lu O O O Al", "tags": "00010011011110000011101100110101000001010110010010111111110011111000000011221221212122212111122122222211211112222122112211212112221121111212111211111111111111111111", "positions_angstrom": [[3.497, 2.172, 6.397], [4.709, 10.22, 8.724], [0.591, 2.062, 8.759], [7.501, 2.621, 9.417], [2.102, 1.363, 6.407], [1.678, 7.81, 5.299], [0.882, 2.159, 10.316], [4.879, 1.108, 12.902], [9.574, 1.588, 8.415], [8.821, 0.621, 10.701], [7.088, 4.096, 9.903], [9.598, 5.374, 11.572], [5.876, 4.21, 10.979], [1.025, 2.388, 5.742], [9.637, 4.157, 6.49], [4.038, 8.484, 5.951], [7.383, 0.137, 8.366], [5.687, 0.768, 6.557], [3.054, 8.779, 14.727], [5.219, 5.496, 11.759], [10.061, 6.46, 10.502], [10.448, 8.305, 9.032], [4.668, 1.005, 9.724], [8.373, 4.622, 10.786], [1.365, 6.654, 7.68], [8.922, 6.267, 8.111], [7.869, 7.919, 10.064], [2.403, 7.926, 9.941], [2.509, 8.99, 6.057], [6.731, 9.424, 12.086], [2.26, 10.498, 5.532], [3.423, 0.996, 10.78], [4.19, 7.248, 8.328], [8.236, 1.189, 9.234], [9.948, 6.637, 5.764], [6.011, 10.142, 7.698], [7.526, 5.428, 6.07], [3.949, 7.417, 9.901], [5.747, 3.474, 6.472], [7.528, 1.307, 12.81], [4.978, 2.168, 7.012], [6.386, 6.677, 11.896], [2.41, 2.816, 12.309], [4.911, 2.234, 8.655], [9.001, 5.64, 6.619], [5.149, 8.37, 10.432], [5.216, 6.1, 6.432], [1.629, 1.094, 7.956], [0.856, 2.878, 11.754], [0.963, 3.523, 8.119], [4.363, 9.439, 15.338], [9.239, 7.265, 9.386], [6.251, 0.507, 12.194], [3.314, 1.386, 12.391], [6.598, 8.103, 11.131], [4.056, 6.058, 10.748], [4.123, 0.533, 15.915], [2.463, 0.703, 13.576], [6.573, 4.87, 8.525], [2.074, 9.091, 7.61], [6.98, 2.356, 16.345], [5.997, 0.927, 10.642], [10.158, 2.104, 12.538], [5.76, 9.218, 14.628], [9.055, 0.917, 12.318], [6.244, 4.941, 6.918], [4.938, 7.596, 6.96], [1.471, 7.997, 8.605], [6.199, 8.6, 7.232], [1.042, 6.544, 6.081], [1.518, 5.007, 5.797], [0.704, 3.779, 6.517], [9.769, 9.093, 19.617], [9.371, 1.646, 16.183], [6.3, 6.175, 21.885], [9.8, 3.652, 21.696], [6.411, 3.375, 19.604], [8.05, 5.059, 22.178], [8.046, 8.939, 23.631], [9.942, 10.46, 18.116], [6.3, 3.65, 21.694], [10.055, 5.684, 18.353], [2.8, 6.174, 21.887], [2.497, 6.768, 18.18], [4.549, 5.06, 22.177], [1.048, 10.312, 22.163], [8.053, 6.5, 23.698], [5.346, 2.023, 18.502], [9.799, 0.931, 21.877], [0.702, 2.398, 18.941], [4.577, 4.581, 20.053], [3.245, 2.957, 15.305], [0.835, 7.664, 19.84], [4.547, 8.94, 23.635], [4.55, 6.499, 23.701], [2.413, 9.558, 17.973], [6.297, 8.903, 21.682], [4.548, 3.686, 23.647], [9.8, 6.177, 21.876], [4.547, 1.244, 23.692], [9.8, 8.906, 21.68], [6.3, 7.649, 23.268], [4.488, 5.894, 18.264], [4.518, 9.954, 19.933], [2.8, 8.9, 21.681], [8.011, 5.92, 18.015], [9.7, 3.677, 19.311], [1.192, 4.724, 20.018], [3.276, 4.134, 17.976], [1.048, 5.06, 22.176], [9.8, 7.647, 23.263], [1.05, 3.686, 23.648], [1.049, 1.243, 23.694], [1.298, 0.673, 16.222], [2.8, 7.649, 23.268], [2.799, 0.926, 21.876], [9.289, 4.345, 14.97], [4.372, 0.169, 18.034], [9.8, 2.393, 23.276], [6.299, 2.392, 23.274], [8.719, 3.959, 17.562], [10.027, 10.314, 15.349], [8.048, 3.686, 23.65], [6.203, 4.605, 18.013], [2.798, 3.65, 21.692], [8.23, 9.902, 16.161], [0.024, 8.373, 15.614], [4.548, 10.31, 22.162], [1.045, 6.498, 23.698], [6.299, 0.927, 21.88], [8.006, 0.918, 17.573], [2.638, 3.208, 19.514], [8.049, 1.244, 23.696], [2.722, 8.505, 19.647], [1.103, 10.191, 20.052], [7.978, 4.823, 20.008], [7.994, 9.994, 20.103], [1.048, 8.938, 23.634], [9.829, 6.194, 14.858], [8.049, 10.313, 22.162], [8.126, 2.215, 19.304], [4.501, 7.459, 19.708], [6.394, 8.601, 19.552], [2.799, 2.392, 23.272], [2.622, 1.306, 15.219], [8.566, 3.18, 15.984], [3.142, 4.945, 14.62], [1.044, 6.16, 19.0], [4.984, 3.258, 16.608], [6.268, 7.121, 18.03], [4.452, 5.477, 16.204], [4.561, 8.768, 16.856], [0.406, 4.42, 11.791], [1.972, 7.912, 16.223], [8.344, 7.679, 19.161], [9.595, 10.33, 13.409], [8.24, 6.701, 16.157], [9.339, 6.17, 12.961], [2.864, 1.423, 18.573], [6.797, 8.397, 16.227], [6.448, 9.998, 18.015], [4.555, 5.112, 13.145], [1.356, 6.058, 15.162], [1.199, 0.645, 18.242]]}, "structure_after_r2SCAN": {"cell_angstrom": [10.5, 10.5, 29.0], "elements": "O O Si O Si O O O O O Si Si O O O O O O O Si O O Si O O O O O Si O O O O Si O Si O Si O O Si O O O Si O O O Si O Si Si Si Si Si O O O O O O O O O Si Si Si Si O Si O Si Hf O O O Hf Hf O O O O O O Hf Hf O O O O O O O O O O O O O O O Hf Hf O O Hf Hf O O Hf Hf O O O Hf O O Hf Hf Hf O Hf O O O O O Hf O O Hf Hf O Hf O O O O Hf Hf O O Hf Hf Al Al Lu Al Lu O O O O Lu O O O O O Lu O O O Al", "tags": "00010011011110000011101100110101000001010110010010111111110011111000000011221221212122212111122122222211211112222122112211212112221121111212111211111111111111111111", "positions_angstrom": [[3.497, 2.172, 6.397], [4.709, 10.22, 8.724], [0.591, 2.062, 8.759], [7.431, 2.563, 9.362], [2.102, 1.363, 6.407], [1.678, 7.81, 5.299], [0.879, 2.024, 10.312], [4.794, 0.886, 12.903], [9.574, 1.588, 8.415], [8.765, 0.54, 10.664], [7.048, 4.033, 9.847], [9.578, 5.188, 11.468], [5.867, 4.112, 10.947], [1.025, 2.388, 5.742], [9.637, 4.157, 6.49], [4.038, 8.484, 5.951], [7.383, 0.137, 8.366], [5.687, 0.768, 6.557], [2.51, 7.994, 14.195], [5.148, 5.376, 11.706], [10.094, 6.363, 10.514], [10.448, 8.305, 9.032], [4.693, 1.003, 9.7], [8.394, 4.498, 10.627], [1.365, 6.654, 7.68], [8.922, 6.267, 8.111], [7.884, 7.806, 10.121], [2.395, 7.905, 9.944], [2.509, 8.99, 6.057], [6.727, 9.323, 12.072], [2.26, 10.498, 5.532], [3.408, 0.969, 10.676], [4.19, 7.248, 8.328], [8.236, 1.189, 9.234], [9.948, 6.637, 5.764], [6.011, 10.142, 7.698], [7.526, 5.428, 6.07], [3.929, 7.375, 9.894], [5.747, 3.474, 6.472], [7.525, 1.117, 12.862], [4.978, 2.168, 7.012], [6.322, 6.549, 11.896], [2.324, 2.543, 12.391], [4.911, 2.234, 8.655], [9.001, 5.64, 6.619], [5.14, 8.302, 10.444], [5.216, 6.1, 6.432], [1.629, 1.094, 7.956], [0.769, 2.617, 11.778], [0.963, 3.523, 8.119], [3.892, 8.496, 14.79], [9.271, 7.22, 9.406], [6.216, 0.38, 12.188], [3.24, 1.072, 12.29], [6.576, 7.979, 11.139], [4.034, 5.972, 10.67], [3.715, -0.444, 15.488], [2.297, 0.064, 13.084], [6.573, 4.87, 8.525], [2.074, 9.091, 7.61], [6.568, 1.279, 15.734], [5.979, 0.908, 10.678], [10.177, 1.738, 12.57], [5.283, 8.245, 14.101], [9.014, 0.622, 12.279], [6.244, 4.941, 6.918], [4.938, 7.596, 6.96], [1.471, 7.997, 8.605], [6.199, 8.6, 7.232], [1.042, 6.544, 6.081], [1.518, 5.007, 5.797], [0.704, 3.779, 6.517], [9.317, 7.922, 19.096], [8.958, 0.608, 15.836], [5.857, 4.92, 21.397], [9.357, 2.398, 21.207], [6.008, 2.188, 19.123], [7.606, 3.805, 21.689], [7.602, 7.684, 23.143], [9.545, 9.262, 17.572], [5.856, 2.396, 21.206], [9.644, 4.536, 17.723], [2.356, 4.92, 21.399], [2.095, 5.626, 17.725], [4.106, 3.806, 21.689], [0.605, 9.058, 21.675], [7.609, 5.245, 23.209], [5.073, 0.797, 17.923], [9.355, -0.323, 21.389], [0.269, 1.224, 18.452], [4.132, 3.332, 19.588], [2.836, 2.009, 14.92], [0.376, 6.494, 19.303], [4.104, 7.685, 23.147], [4.106, 5.245, 23.212], [1.989, 8.446, 17.532], [5.853, 7.648, 21.194], [4.104, 2.431, 23.158], [9.356, 4.923, 21.387], [4.104, -0.01, 23.204], [9.356, 7.651, 21.192], [5.857, 6.395, 22.78], [4.056, 4.716, 17.805], [4.094, 8.756, 19.452], [2.356, 7.646, 21.193], [7.548, 4.793, 17.54], [9.258, 2.502, 18.755], [0.714, 3.572, 19.506], [2.863, 2.962, 17.512], [0.605, 3.806, 21.688], [9.356, 6.393, 22.774], [0.607, 2.432, 23.16], [0.605, -0.011, 23.206], [0.934, -0.321, 15.832], [2.356, 6.394, 22.78], [2.355, -0.328, 21.388], [8.921, 3.395, 14.559], [3.95, -0.978, 17.567], [9.356, 1.139, 22.787], [5.855, 1.138, 22.786], [8.205, 2.834, 17.065], [9.659, 9.301, 15.079], [7.604, 2.431, 23.162], [5.774, 3.453, 17.592], [2.354, 2.396, 21.204], [7.753, 8.849, 15.64], [-0.323, 7.335, 15.374], [4.104, 9.056, 21.674], [0.601, 5.244, 23.21], [5.855, -0.327, 21.391], [7.428, -0.139, 17.012], [2.188, 2.074, 19.044], [7.605, -0.011, 23.208], [2.29, 7.311, 19.163], [0.644, 9.009, 19.575], [7.567, 3.613, 19.533], [7.551, 8.802, 19.614], [0.604, 7.684, 23.146], [9.551, 5.236, 14.702], [7.605, 9.059, 21.674], [7.72, 1.041, 18.793], [4.075, 6.269, 19.251], [5.959, 7.414, 19.056], [2.356, 1.138, 22.784], [2.21, 0.37, 14.812], [8.167, 2.122, 15.43], [2.838, 4.046, 14.133], [0.599, 5.0, 18.455], [4.598, 2.145, 16.107], [5.803, 5.996, 17.514], [4.121, 4.376, 15.801], [4.033, 7.686, 16.264], [0.33, 4.166, 11.793], [1.7, 6.937, 15.786], [7.888, 6.467, 18.756], [9.47, 9.846, 13.169], [7.821, 5.69, 15.774], [9.139, 5.783, 12.896], [2.489, 0.269, 18.236], [6.306, 7.301, 15.683], [5.988, 8.786, 17.502], [4.414, 4.876, 13.023], [1.098, 5.066, 14.872], [0.787, -0.5, 17.84]]}, "run_times": ["melt and quench of 2 cells with the learned potential PET-MAD, 64 runs (164 atoms): 1,995 to 9,779 s each on 4 vCPUs (AMD EPYC, Intel Xeon).", "r²SCAN relaxation, 128 runs (164 atoms): 112 to 1,323 s each on 16 vCPUs (AMD EPYC, Intel Xeon).", "HSE06 single point, 4 runs (164 atoms): 465 to 847 s each on 16 vCPUs (AMD EPYC, Intel Xeon)."]}